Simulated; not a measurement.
{"formula": "YP5O14", "space_group": "C2/c", "property": "electronic permittivity and Born charges", "method": {"name": "HSE06 perturbation theory, with the ions held, on the structure from r²SCAN", "program": "dft", "known_error": "In our tests of HSE06 on 19 crystals without moments, the electronic permittivity was typically 2% from the measured one, and at worst 35% too low."}, "notes": ["The indices and the reflectance, at normal incidence, hold well below the gap and above the vibrations, and the polarisability is by Clausius and Mossotti's relation. A single permittivity is a mean over directions, and the single index and the reflectance follow from the mean electronic permittivity. The principal indices are listed lowest first, and the birefringence is their spread.", "Tensors have x along a and y in the plane of a and b, and a Born tensor is that of the atom at its site's listed position, with a row for each direction of the field. An element's sites are numbered in the structure's order.", "The structure's stability wasn't tested in HSE06.", "The remaining notes are on the crystal's structure and ground state.", "The gap in r²SCAN is typically 20 to 30% too narrow, by our tests."], "structure": {"cell": {"a": 12.919, "b": 12.791, "c": 12.467, "beta": 91.43}, "sites": [["Y", "4e", 0, 0.0201, 0.25], ["Y", "4e", 0, 0.4684, 0.25], ["P", "8f", 0.0239, 0.3486, 0.5336], ["P", "8f", 0.146, 0.034, 0.9996], ["P", "8f", 0.1488, 0.1683, 0.6029], ["P", "8f", 0.1779, 0.2483, 0.2605], ["P", "8f", 0.1823, 0.3632, 0.8906], ["O", "8f", 0.0239, 0.3983, 0.4273], ["O", "8f", 0.0602, 0.4028, 0.6327], ["O", "8f", 0.0769, 0.0655, 0.087], ["O", "8f", 0.0855, 0.2393, 0.5223], ["O", "8f", 0.0899, 0.1287, 0.693], ["O", "8f", 0.0918, 0.3019, 0.9437], ["O", "8f", 0.113, 0.038, 0.8863], ["O", "8f", 0.1161, 0.1549, 0.2844], ["O", "8f", 0.1291, 0.3491, 0.2322], ["O", "8f", 0.1527, 0.4516, 0.8219], ["O", "8f", 0.1935, 0.0822, 0.5273], ["O", "8f", 0.2419, 0.2731, 0.8348], ["O", "8f", 0.2441, 0.2375, 0.636], ["O", "8f", 0.2496, 0.3966, 0.9916]], "relaxed_in": "r²SCAN", "starting_structure": "a calculated one from the Materials Project"}, "values": {"electronic_permittivity": 2.5, "refractive_index": 1.58, "principal_refractive_indices": [1.572, 1.584, 1.588], "birefringence": 0.016, "reflectance_below_the_gap": 0.051, "electronic_polarisability_Å3_per_formula_unit": 20.5, "electronic_permittivity_tensor": [[2.49, 0, 0.03], [0, 2.51, 0], [0.03, 0, 2.5]], "born_charges_e": [{"site": "Y1", "mean": 4.16, "tensor": [[4.02, 0, -0.19], [0, 3.94, 0], [0.08, 0, 4.53]]}, {"site": "Y2", "mean": 4.18, "tensor": [[3.79, 0, 0.23], [0, 4.36, 0], [0.34, 0, 4.4]]}, {"site": "P1", "mean": 3.59, "tensor": [[3.76, -0.23, -0.32], [-0.5, 3.56, 0.18], [-0.06, -0.55, 3.45]]}, {"site": "P2", "mean": 3.58, "tensor": [[3.5, 0.42, 0.18], [0.07, 3.7, -0.09], [0.58, -0.09, 3.55]]}, {"site": "P3", "mean": 3.7, "tensor": [[3.66, 0.21, 0.34], [-0.28, 4.15, -0.21], [0.26, 0.35, 3.29]]}, {"site": "P4", "mean": 3.79, "tensor": [[4.03, -0.08, 0.19], [-0.09, 3.67, 0.68], [-0.13, 0.16, 3.66]]}, {"site": "P5", "mean": 3.64, "tensor": [[4.15, -0.04, 0.22], [-0.03, 3.43, 0.4], [-0.34, 0.28, 3.36]]}, {"site": "O1", "mean": -1.54, "tensor": [[-1.02, -0.01, 0.1], [0.07, -1.29, 0.51], [-0.02, 0.6, -2.32]]}, {"site": "O2", "mean": -1.51, "tensor": [[-1.12, 0.06, -0.07], [0.12, -1.56, -0.71], [-0.04, -0.45, -1.84]]}, {"site": "O3", "mean": -1.5, "tensor": [[-1.53, -0.02, 0.61], [0.07, -1.12, -0.14], [0.38, -0.05, -1.86]]}, {"site": "O4", "mean": -1.75, "tensor": [[-1.57, 1.08, -0.37], [1.05, -2.47, 0.52], [-0.35, 0.49, -1.22]]}, {"site": "O5", "mean": -1.44, "tensor": [[-1.34, -0.44, 0.36], [-0.42, -1.58, 0.43], [0.32, 0.31, -1.4]]}, {"site": "O6", "mean": -1.67, "tensor": [[-2.83, -0.09, 0.68], [-0.14, -1.08, 0.17], [0.6, 0.14, -1.09]]}, {"site": "O7", "mean": -1.55, "tensor": [[-1.3, -0.14, -0.61], [-0.06, -1.03, -0.09], [-0.62, -0.14, -2.33]]}, {"site": "O8", "mean": -1.57, "tensor": [[-1.67, -0.84, 0.06], [-0.71, -1.99, -0.05], [0.06, 0.05, -1.06]]}, {"site": "O9", "mean": -1.62, "tensor": [[-1.68, 0.89, -0.12], [0.76, -2.11, 0.07], [-0.06, 0.11, -1.07]]}, {"site": "O10", "mean": -1.42, "tensor": [[-1.54, 0.44, -0.41], [0.38, -1.48, 0.34], [-0.25, 0.32, -1.25]]}, {"site": "O11", "mean": -1.67, "tensor": [[-1.01, -0.04, 0.1], [-0.06, -2.69, -0.84], [0.09, -0.77, -1.32]]}, {"site": "O12", "mean": -1.77, "tensor": [[-1.83, 0.68, 0.85], [0.8, -1.61, -0.83], [1.04, -0.75, -1.86]]}, {"site": "O13", "mean": -1.77, "tensor": [[-2.3, -0.7, -1.01], [-0.67, -1.28, -0.45], [-1.0, -0.43, -1.72]]}, {"site": "O14", "mean": -1.69, "tensor": [[-2.28, -0.81, -0.8], [-0.85, -1.36, -0.43], [-0.68, -0.35, -1.44]]}]}, "ground_state": {"method": "r²SCAN", "program": "dft", "energy_above_hull_meV_per_atom": 0, "magnetic_order": "none"}, "run_times": {"this_property": ["HSE06 single point (80 atoms, 4 k-points): 46 s on 16 vCPUs (Intel Xeon).", "HSE06 DFPT permittivity and Born charges with their ground state (80 atoms, 4 k-points, further k-points of its own for the field's response): 3.4 min on 32 vCPUs (Intel Xeon).", "Together these used 2.0 vCPU-hours."]}}